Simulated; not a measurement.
{"formula": "Bi2ZnSnO6", "space_group": "P2_1/c", "property": "lattice thermal conductivity", "of": {"temperature_K": 300}, "method": {"name": "the phonons' Boltzmann equation with three-phonon, four-phonon and isotope scattering, and wave-like tunnelling between branches, on forces from r²SCAN", "program": "The DFT code, phono3py 4.13 and FourPhonon 1.3, with our own scripts for the force constants", "known_error": "In our tests near 300 K, some in PBEsol, crystals that were too anharmonic for this method or had imaginary modes came out at 0.3 to 4 times the measured value."}, "notes": ["The crystal is taken as perfectly ordered, and any mixing of its elements on one kind of site, as in a solid solution, would usually lower the conductivity, and greatly if their masses differ widely.", "An element's sites are numbered in the order in which the structure lists them.", "Wavevectors q are in the reciprocal axes of the conventional cell.", "The vibrations are calculated without spin–orbit coupling, which can shift them with such heavy atoms.", "The remaining notes are on the crystal's structure and ground state.", "With spin–orbit coupling a gap in r²SCAN is usually too narrow, so it needn't be nearer the real one than the gap without."], "caution": "Some of these results are doubtful; see the notes after them.", "values": {"conductivity_W_per_m_K": null}, "structure": {"cell": {"a": 5.516, "b": 5.886, "c": 9.616, "beta": 124.58}, "sites": [["Bi", "4e", 0.2416, 0.0473, 0.751], ["Zn", "2a", 0, 0, 0], ["Sn", "2d", 0.5, 0, 0.5], ["O", "4e", 0.1352, 0.183, 0.4501], ["O", "4e", 0.2743, 0.6958, 0.4482], ["O", "4e", 0.3656, 0.036, 0.2506]], "relaxed_in": "r²SCAN", "starting_structure": "a calculated one from the Alexandria database"}, "ground_state": {"method": "r²SCAN", "program": "dft", "energy_above_hull_meV_per_atom": 72, "magnetic_order": "none"}, "notes_on_the_results": {"notes": ["The conductivity isn't settled, since at 300 K the calculated widths of its phonons are on average 11.4% of their frequencies, and we trust this perturbation theory only up to 8%. Without four-phonon scattering, whose calculated rates are unsure once they are so high, the mean width would be 6.0%. The fitted force constants give no imaginary phonon.", "The solution itself came to 1.18 W/(m K), as a mean over directions. That and the figures below may be far off, and count as no values. In our tests, crystals that were too anharmonic mostly came out at 0.4 to 0.9 times their measured conductivities, but CuI at 4 times. The force constants were fitted to the forces in 70 randomly displaced supercells, with Born charges found by perturbation theory with r²SCAN.", "By direction, the solution came to 1.06 W/(m K) along a, 1.01 along b and 1.30 along c, and its principal values are 1.01, 1.05 and 1.48. The lowest lies along b.", "The heat capacity is 2.71 MJ/(m³ K). In displacements as large as classical thermal motion's, the cubic forces are 16% of the harmonic ones. The strongest bonds set that figure, which says little of a loosely held atom. Over all the modes, most of which carry little heat, the phonons' widths are on average 11.4% of their frequencies, and would be 6.0% without four-phonon scattering. Four-phonon collisions make 33% of the scattering of those that carry the heat.", "Half of the heat is carried by phonons below 97 cm⁻¹, and nine tenths below 432, in a spectrum that reaches 603. Half is carried by free paths of over 0.73 nm, in modes that hold 7.0% of the heat capacity. Half is carried by phonons that are faster than 1.7 km/s, and half by those that live longer than 0.57 ps. These medians follow whichever modes still carry the heat, so more scattering can raise them.", "By frequency, in steps of 50 cm⁻¹ from zero, the shares of the heat are 32, 20, 10, 9, 7, 6, 2, 2, 3 and 5%, with 4% above 500. By branch, counted from the lowest at each wavevector, the first 6 carry 15, 14, 3, 1, 4 and 5%, and the other 54 together 58%.", "These are the 8 modes with the largest shares of the heat on this mesh of 315 wavevectors, each with its number of equivalent wavevectors, its frequency, speed and lifetime, and their joint share: branch 1 at q = (0, 0, 1/5), ×2, 23 cm⁻¹, 2.7 km/s, 21 ps, 5.9%; branch 2 at q = (0, 0, 1/5), ×2, 24 cm⁻¹, 2.7 km/s, 17 ps, 4.9%; branch 1 at q = (1/9, 0, 0), ×2, 19 cm⁻¹, 2.4 km/s, 9.1 ps, 1.9%; branch 3 at q = (0, 0, 1/5), ×2, 39 cm⁻¹, 4.1 km/s, 2.8 ps, 1.8%; branch 1 at q = (1/9, 0, −1/5), ×2, 17 cm⁻¹, 2.2 km/s, 7.3 ps, 1.3%; branch 2 at q = (0, 1/7, 1/5), ×4, 28 cm⁻¹, 2.2 km/s, 4.0 ps, 1.3%; branch 5 at q = (0, 1/7, 1/5), ×4, 58 cm⁻¹, 3.2 km/s, 1.9 ps, 1.2%; branch 1 at q = (0, 1/7, 1/5), ×4, 21 cm⁻¹, 1.7 km/s, 5.5 ps, 1.1%. The modes nearest Γ also stand for the longer waves that the mesh misses, so their shares, and those of the lowest frequencies, depend on the mesh. The four-phonon rates are sampled at random, so the lifetime and share of a mode that is scattered mostly that way can be far off.", "It would be 41% higher without four-phonon scattering, the same with one isotope of each element, and the same by relaxation times. Tunnelling between modes gives 59% of it, or 0.70 W/(m K), which is left out of the shares of the heat above. Our own correction for the longest sound waves, which phono3py's mesh samples poorly, gives 4% of the conductivity. In grains of 100 nm, whose walls scatter every phonon, it is 1.15 W/(m K), or 97% as much. That includes 0.70 W/(m K) of tunnelling, which was calculated again with the walls' scattering added to the modes' widths. Of the heat in those grains, tunnelling aside, half is carried below 106 cm⁻¹ and nine tenths below 440, and the lowest three branches carry 27%. With tunnelling, the conductivity within such a grain is 1.05 W/(m K) along a, 1.00 along b and 1.25 along c. Tunnelling isn't calculated again for the mean values without four-phonon scattering and with one isotope of each element, but is held at 0.70 W/(m K).", "By the fitted force constants, the lowest optical mode at Γ is 24 cm⁻¹, with 56% of its kinetic energy on O (27% on O2 and 25% on O1), 29% on Bi and 12% on Sn; and the lowest mode of the waves that double the cell, at q = (1/2, 0, 0), is 30 cm⁻¹, with 81% of its kinetic energy on Bi and 15% on O (11% on O2). Under 40 cm⁻¹ the fit can be off by tens of cm⁻¹, and can hide a weak instability. A mode can be low because its atoms are heavy, so these shares needn't show which atom is held most loosely.", "At 300 K its phonons are strongly damped. Heat then also shifts their frequencies, which is left out, and can change the value by a third or more.", "In its harmonic spectrum, by frozen waves, a mode at Γ or on the zone's boundary is too soft, beside the calculation's noise, to be sure of its frequency or that it's real.", "The remaining notes are on the crystal's structure and ground state.", "Without spin–orbit coupling, a wide gap in r²SCAN of an oxide of Bi is typically within about 10% of the measured edge of absorption."]}, "run_times": {"this_property": ["Drawing of randomly displaced supercells: 2 s on 4 vCPUs (Intel Xeon).", "r²SCAN single point, 74 runs: from 7 s (60 atoms, 6 k-points) to 37 s (100 atoms, 6 k-points) on 16 vCPUs, summing to 21 min.", "r²SCAN DFPT permittivity and Born charges with their ground state (20 atoms, 36 k-points, further k-points of its own for the field's response): 18 s on 16 vCPUs (Intel Xeon).", "phono3py and FourPhonon, phonon Boltzmann transport with three-phonon scattering and randomly sampled four-phonon processes, after a fit of force constants to given forces (20 atoms, 315 three-phonon q-points): 6.1 min on 16 vCPUs (Intel Xeon).", "Together these used 7.4 vCPU-hours."]}}